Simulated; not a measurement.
{"formula": "MoRu3", "space_group": "P6_3/mmc", "property": "phonon spectrum", "method": {"name": "harmonic phonons by finite displacements in r²SCAN", "program": "The DFT code for the forces and phonopy 4.13 for the interpolation, with our own scripts for the force constants and sums", "known_error": "In our tests on crystals that r²SCAN makes metals without moments, the entropy at 298 K was typically 2% from the measured one and at worst 13% too low (13 crystals), the highest optical frequency at Γ, without any longitudinal shift, typically 4% and at worst 14% (14), and the zone's boundary wasn't tested."}, "notes": ["The force constants are from frozen waves at 6 distinct wavevectors, on a superlattice that is at least 10 Å across.", "The electrons are smeared by 0.15 eV, which weakens any anomaly that comes from the Fermi surface.", "The sums over the modes are given whether or not the crystal survives to each temperature, and leave out anharmonicity, thermal expansion and the electrons' part.", "The k-points can move a metal's low modes far: in our tests a denser mesh raised one by half in one metal, and made a large imaginary one real in another.", "An instability that the Fermi surface causes between the calculated wavevectors could be missed, as could a weak one to a uniform strain.", "The Debye temperature is that of a Debye spectrum with the same mean frequency, and can lie far from the usual one, which rests on the sound waves.", "The dispersion's lines are in the reciprocal axes of the conventional cell, and run from Γ up to the wave that doubles the primitive cell. A point with * is interpolated, which is least sure for the lowest branches, and can make a real mode imaginary."], "structure": {"cell": {"a": 5.462, "c": 4.325}, "sites": [["Mo", "2c", "1/3", "2/3", 0.25], ["Ru", "6h", 0.8333, 0.6666, 0.25]], "relaxed_in": "r²SCAN", "starting_structure": "a calculated one from the Materials Project"}, "values": {"has_imaginary_modes": false, "highest_frequency_cm-1": 262, "optical_frequencies_at_gamma_cm-1": [119, 119, 130, 131, 151, 151, 163, 163, 173, 183, 183, 185, 185, 195, 197, 197, 212, 212, 224, 225, 237], "frequencies_at_zone_boundary_cm-1": {"M": [109, 113, 115, 123, 156, 165, 165, 168, 171, 177, 180, 184, 188, 190, 192, 195, 197, 199, 207, 216, 217, 219, 230, 235], "A": [113, 113, 113, 113, 144, 144, 153, 153, 153, 153, 158, 158, 169, 169, 169, 169, 212, 212, 231, 231, 231, 231, 254, 254], "L": [141, 141, 145, 145, 156, 156, 158, 158, 159, 159, 162, 162, 203, 203, 203, 203, 223, 223, 231, 231, 236, 236, 243, 243]}, "dispersion_cm-1": {"(ζ, 0, 0)": {"ζ = 0": [0, 0, 0, 119, 119, 130, 131, 151, 151, 163, 163, 173, 183, 183, 185, 185, 195, 197, 197, 212, 212, 224, 225, 237], "ζ = 1/8*": [33, 35, 62, 123, 129, 131, 136, 150, 151, 164, 170, 174, 185, 187, 187, 189, 193, 194, 195, 212, 215, 222, 225, 237], "ζ = 1/4*": [65, 67, 118, 127, 133, 150, 150, 151, 153, 168, 177, 186, 186, 187, 188, 192, 192, 194, 199, 211, 219, 220, 225, 238], "ζ = 3/8*": [93, 94, 125, 129, 154, 158, 161, 162, 171, 173, 177, 179, 184, 186, 193, 197, 197, 200, 209, 209, 217, 222, 228, 237], "ζ = 1/2": [109, 113, 115, 123, 156, 165, 165, 168, 171, 177, 180, 184, 188, 190, 192, 195, 197, 199, 207, 216, 217, 219, 230, 235]}, "(ζ, ζ, 0)": {"ζ = 0": [0, 0, 0, 119, 119, 130, 131, 151, 151, 163, 163, 173, 183, 183, 185, 185, 195, 197, 197, 212, 212, 224, 225, 237], "ζ = 1/6*": [74, 79, 132, 134, 139, 140, 147, 157, 164, 170, 179, 180, 187, 188, 190, 192, 194, 197, 202, 211, 218, 222, 225, 238], "ζ = 1/4*": [106, 113, 134, 142, 144, 149, 167, 169, 170, 176, 177, 183, 184, 187, 193, 199, 199, 201, 210, 214, 215, 224, 227, 235], "ζ = 1/3*": [128, 132, 132, 136, 144, 144, 168, 168, 175, 177, 177, 188, 188, 188, 193, 200, 200, 207, 207, 213, 218, 226, 226, 231], "ζ = 1/2": [109, 113, 115, 123, 156, 165, 165, 168, 171, 177, 180, 184, 188, 190, 192, 195, 197, 199, 207, 216, 217, 219, 230, 235]}, "(0, 0, ζ)": {"ζ = 0": [0, 0, 0, 119, 119, 130, 131, 151, 151, 163, 163, 173, 183, 183, 185, 185, 195, 197, 197, 212, 212, 224, 225, 237], "ζ = 1/8*": [38, 38, 67, 124, 124, 124, 134, 136, 136, 162, 162, 171, 180, 183, 183, 190, 190, 193, 193, 212, 218, 218, 236, 243], "ζ = 1/4": [69, 69, 118, 124, 124, 130, 136, 136, 143, 153, 153, 154, 166, 180, 180, 187, 187, 197, 197, 214, 231, 231, 237, 258], "ζ = 3/8*": [92, 92, 130, 134, 134, 134, 134, 145, 152, 154, 154, 162, 169, 169, 179, 179, 182, 214, 214, 220, 237, 237, 243, 262], "ζ = 1/2": [113, 113, 113, 113, 144, 144, 153, 153, 153, 153, 158, 158, 169, 169, 169, 169, 212, 212, 231, 231, 231, 231, 254, 254]}}, "density_of_states": {"bin_width_cm-1": 20, "percent_of_modes": [0, 0, 0, 1, 1, 3, 13, 15, 17, 17, 14, 16, 3, 0]}, "mean_frequency_cm-1": 179, "mean_frequency_by_element_cm-1": {"Mo": 168, "Ru": 183}, "debye_temperature_of_the_mean_frequency_K": 344, "widest_gap_cm-1": 0, "zero_point_energy_meV_per_atom": 33.3, "vibrational_free_energy_meV_per_atom": {"50 K": 33, "100 K": 31, "200 K": 15, "298 K": -11, "600 K": -134, "1000 K": -357}, "vibrational_entropy_J_per_K_mol_atoms": {"50 K": 1.4, "100 K": 8.1, "200 K": 21.1, "298 K": 30.1, "600 K": 46.9, "1000 K": 59.6}, "isochoric_heat_capacity_J_per_K_mol_atoms": {"50 K": 4.7, "100 K": 14.8, "200 K": 21.7, "298 K": 23.4, "600 K": 24.5, "1000 K": 24.8}, "isochoric_specific_heat_at_298_K_J_per_g_K": 0.234, "mean_on_site_force_constant_N_per_m": {"Mo": 167, "Ru": 209}, "rms_displacement_along_one_axis_at_298_K_Å": {"Mo": 0.058, "Ru": 0.053}, "rms_displacement_along_one_axis_at_0_K_Å": {"Mo": 0.033, "Ru": 0.031}, "rms_displacement_by_axis_at_298_K_Å": {"Mo": {"c": 0.061, "perpendicular to c": 0.056}, "Ru": {"c": 0.056, "perpendicular to c": 0.052}}}, "ground_state": {"method": "r²SCAN", "program": "dft", "energy_above_hull_meV_per_atom": 0, "magnetic_order": "none"}, "notes_on_the_results": {"notes": ["The zone's boundary is listed only where a wave doubles the cell. The softest mode there has 70% of its kinetic energy on Ru and 30% on Mo, and moves the atoms mostly along c.", "The spectrum has no gap wider than 6 cm⁻¹."]}, "run_times": {"this_property": ["r²SCAN single point (8 atoms, 1,200 k-points): 13 s on 4 vCPUs (AMD EPYC).", "r²SCAN single point, 20 runs: from 27 s (8 atoms, 1,200 k-points) to 3.7 min (32 atoms, 300 k-points) on 16 vCPUs, summing to 36 min.", "phonopy, phonon spectrum and thermal properties from given force constants (8 atoms): 1 s on 4 vCPUs (AMD EPYC).", "phonopy, phonon density of states from given force constants (8 atoms): 2 s on 4 vCPUs (AMD EPYC).", "phonopy, phonon dispersion from given force constants (8 atoms): 2 s on 4 vCPUs (AMD EPYC).", "Together these used 9.6 vCPU-hours."]}}